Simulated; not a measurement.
{"formula": "KAgGaF6", "space_group": "C2", "property": "orbital make-up of the electronic states", "method": {"name": "r²SCAN, with Löwdin's projections of the states", "program": "our DFT code", "known_error": "In our tests on 61 crystals, our DFT code and VASP agreed within 0.05 eV on a centre and 1 point on a share nine times in ten, but another choice of orbitals often changes a share by 10 to 60% of itself, and typically moves a centre by 0.1 eV, or by 0.3 for an early metal's d and 0.7 for a metal's p."}, "notes": ["Our DFT code projects the states on free atoms' orbitals, made orthogonal by Löwdin's method, and our own script averages over energy, so counts and shares are approximate.", "A shell's centre is the mean energy of the middle 80% of its filled states, over all its element's atoms, and its marks are the means around their 10% and 90% points. Its count includes its share of the bonds, so a formally empty shell has one too.", "What a shell has below the lowest energy that is counted, as in the 2s bands of N, O and F, is left out, so its count can be short.", "Energies are from the valence-band top, and states are counted down to −12 eV, or −17 for K 3p and Ga 4s. A shell may have gaps between its marks, so its centre is a mean and needn't be a level. Weight in a distant band can pull a mark far out, and the centre too.", "The shares of the highest filled and the lowest empty state are means over any states that are degenerate with them. Those within 0.3 eV can differ, since a flatter band nearby can outweigh that state.", "The rest of the states lies in shells that aren't named, such as most elements' outer s, or in no orbital, as between the atoms. Most metals' empty p shells aren't projected on, so their neighbours' counts and shares take in part of that weight.", "The remaining notes are on the crystal's structure and ground state.", "r²SCAN can choose the wrong magnetic order, or give one to a crystal that really has none."], "caution": "The crystal's structure or ground state is in some doubt; see the notes after the results.", "structure": {"cell": {"a": 5.705, "b": 9.345, "c": 5.524, "beta": 91.87}, "sites": [["K", "2a", 0, 0, 0], ["Ag", "2b", 0, 0.6718, 0.5], ["Ga", "2b", 0, 0.3341, 0.5], ["F", "4c", 0.1253, 0.4901, 0.6948], ["F", "4c", 0.1356, 0.2047, 0.7139], ["F", "4c", 0.2112, 0.8325, 0.6753]], "relaxed_in": "r²SCAN", "starting_structure": "a calculated one from the Alexandria database"}, "values": {"filled_shells": {"K 3p": {"electrons_per_atom": 6.0, "centre_eV": -10.36, "lower_mark_eV": -10.4, "upper_mark_eV": -10.3}, "Ag 4d": {"electrons_per_atom": 9.3, "centre_eV": -2.34, "lower_mark_eV": -4.8, "upper_mark_eV": -0.5}, "Ga 4s": {"electrons_per_atom": 0.4, "centre_eV": -6.14, "lower_mark_eV": -6.2, "upper_mark_eV": -5.2}, "Ga 4p": {"electrons_per_atom": 0.5, "centre_eV": -4.2, "lower_mark_eV": -5.1, "upper_mark_eV": -2.3}, "F 2p": {"electrons_per_atom": 5.6, "centre_eV": -2.94, "lower_mark_eV": -5.0, "upper_mark_eV": -1.4}}, "shares_within_0.3_eV_of_the_valence_band_top_percent": {"Ag 4d": 55, "F 2p": 43, "Ga 4p": 1, "the rest": 2}, "shares_within_0.3_eV_of_the_conduction_band_bottom_percent": {"Ag 4d": 60, "F 2p": 38, "Ga 4p": 1, "the rest": 2}, "shares_of_the_highest_filled_state_percent": {"Ag 4d": 53, "F 2p": 45, "the rest": 2}, "shares_of_the_lowest_empty_state_percent": {"Ag 4d": 61, "F 2p": 36, "Ga 4p": 1, "the rest": 2}, "other_spins_edge_below_the_valence_band_top_eV": 0.33, "other_spins_edge_above_the_conduction_band_bottom_eV": 3.81, "top_and_bottom_have_opposite_spins": false}, "ground_state": {"method": "r²SCAN", "program": "our DFT code", "energy_above_hull_meV_per_atom": 44, "magnetic_order": "ferromagnetic", "kind_of_order_is_decided_in_this_method": false}, "notes_on_the_results": {"notes": ["The highest energy at which K 3p holds most of the states is −10.32 eV, and the next band begins 4.05 eV above that.", "The remaining notes are on the crystal's structure and ground state.", "The magnetic order is undecided, since the lowest states are too close to rank with confidence.", "Without a U, the gap in r²SCAN of a compound with moments on an open d shell can be several times too narrow."]}, "run_times": {"this_property": ["Our DFT code, r²SCAN single point with density of states (9 atoms, 6×6×6 k-mesh, 1,440-point k-mesh for the density of states, spin-polarised): 32 s on 16 vCPUs (AMD EPYC)."]}}